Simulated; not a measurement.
{"formula": "La3SnTe2", "space_group": "C2/c", "property": "band gap", "method": {"name": "HSE06, without phonons or spin–orbit coupling, but for the values that name the coupling", "program": "dft", "known_error": "In our tests HSE06 closed several narrow gaps, of up to 0.3 eV, and an optical one of 0.75 eV. A zero can also be false where the real crystal has a lower symmetry."}, "notes": ["The calculation keeps the crystal's symmetry, so it could miss a gap that needs orbitals or charges to order, or atoms to pair."], "structure": {"cell": {"a": 7.981, "b": 13.811, "c": 7.972, "beta": 109.62}, "sites": [["La", "4c", 0.25, 0.25, 0], ["La", "8f", 0.2405, 0.0802, 0.4989], ["Sn", "4e", 0, 0.914, 0.25], ["Te", "4e", 0, 0.2525, 0.25], ["Te", "4e", 0, 0.5828, 0.25]], "relaxed_in": "r²SCAN+rVV10", "starting_structure": "a calculated one from the Alexandria database"}, "values": {"band_gap_eV": 0.0, "band_gap_with_spin_orbit_eV": 0.0}, "ground_state": {"method": "r²SCAN+rVV10", "program": "dft", "energy_above_hull_meV_per_atom": 0, "band_gap_eV": 0.0, "band_gap_with_spin_orbit_eV": 0.0, "magnetic_order": "none"}, "notes_on_the_results": {"notes": ["When HSE06 is made self-consistent with spin–orbit coupling, there is still no gap."]}, "run_times": {"this_property": ["HSE06 single point with band energies (12 atoms, 36 k-points, bands at 8 k-points): 5.6 min on 32 vCPUs (AMD EPYC).", "r²SCAN+SOC single point with band energies (12 atoms, 80 k-points, with a search for the band edges over many further k-points): 49 s on 16 vCPUs (AMD EPYC).", "HSE06+SOC single point with band energies (12 atoms, 36 k-points, bands at 2 k-points): 5.5 min on 32 vCPUs (Intel Xeon).", "r²SCAN single point (12 atoms, 3×3×3 k-mesh): 7 s on 4 vCPUs (AMD EPYC).", "r²SCAN single point (12 atoms, 240 k-points): 23 s on 16 vCPUs (Intel Xeon).", "r²SCAN single point with band energies (12 atoms, 5×5×5 k-mesh, bands at 193 k-points): 23 s on 16 vCPUs (AMD EPYC).", "Together these used 6.4 vCPU-hours."]}}